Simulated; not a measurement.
{"formula": "SrZnOSe", "space_group": "Cmc2_1", "property": "second-order optical susceptibility", "method": {"name": "r²SCAN perturbation theory to third order, for the electrons at low frequency with the ions held", "program": "The DFT code, with our own scripts for the figures over directions", "known_error": "In our tests on 17 crystals with gaps over 1.5 eV in r²SCAN, a main entry was typically 15% from the one measured with infrared light and at worst 3 times it, in NaNO₂, and small entries were far rougher."}, "notes": ["The response has local fields but no excitons, and keeps r²SCAN's own gap, which is about 2.6 eV on its k-mesh, though a mesh can miss the band edges.", "d is half of χ⁽²⁾, in Voigt's notation with x, y and z along a, b and c. Symmetry, and Kleinman's at low frequency, gives the entries that aren't listed, and all change sign in the inverted crystal.", "A powder's d is Kurtz and Perry's root mean square over orientations, which ignores phase matching. The largest d is a size, without its sign.", "Miller's ratio is the powder's d over the cube of the mean linear susceptibility.", "r²SCAN can make the gap of an oxide of Zn far too narrow and the electrons' response too large, as in our tests it made ZnO's d₃₃ three times what Zu et al. (arXiv:2304.14532) measured.", "The remaining notes are on the crystal's structure and ground state.", "The gap in r²SCAN is typically 20 to 30% too narrow, by our tests."], "caution": "The crystal's structure or ground state is in some doubt; see the notes after the results.", "structure": {"cell": {"a": 4.055, "b": 13.526, "c": 6.13}, "sites": [["Sr", "4a", 0, 0.1484, 0], ["Zn", "4a", 0, 0.4393, 0.0967], ["O", "4a", 0, 0.4432, 0.4184], ["Se", "4a", 0, 0.1629, 0.4999]], "relaxed_in": "r²SCAN", "starting_structure": "a calculated one from the Open Quantum Materials Database"}, "values": {"powder_d_pm_per_V": 1.6, "largest_d_with_pump_and_harmonic_polarised_alike_pm_per_V": 2.85, "light_polarised_for_that_d": "along c", "d_pm_per_V": {"d33": 2.85, "d31": -2.08, "d32": -0.23}, "refractive_indices_for_light_polarised": {"along a": 2.268, "along b": 2.083, "along c": 2.082}, "miller_ratio_pm_per_V": 0.034}, "ground_state": {"method": "r²SCAN", "program": "dft", "energy_above_hull_meV_per_atom": 21, "magnetic_order": "none"}, "notes_on_the_results": {"notes": ["The remaining notes are on the crystal's structure and ground state.", "Another structure of this formula, one from OQMD in space group P6_3mc, lies 21 meV per atom below the crystal."]}, "run_times": {"this_property": ["r²SCAN DFPT Raman tensors and χ⁽²⁾ with their ground state (8 atoms, 144 k-points, 486-point k-mesh for the density and further k-points of its own for the field's response): 87 s on 16 vCPUs (AMD EPYC)."]}}